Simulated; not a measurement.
{"formula": "LiAc2NpS6", "space_group": "P2_1/c", "property": "altermagnetism and spin splitting", "method": {"name": "r²SCAN", "program": "dft", "known_error": "Its classing of a given order agreed with a second analysis for all 137 antiferromagnets in our tests, and r²SCAN overstated the largest splitting by 40% in the one metal that we set against photoemission (Yang et al., arXiv:2405.12575)."}, "notes": ["These values belong to the calculated collinear order, which may well not be the real one, and another order would have others.", "The remaining notes are on the crystal's structure and ground state.", "A partly filled 5f shell has several states in r²SCAN, and a calculation can end in one that is up to 0.1 eV per atom above the lowest, with another gap and another ranking of the magnetic orders.", "The moments on neptunium are the spins alone, without the orbital moment, which opposes the spin and is usually as large or larger. The real moments on neptunium, and their order, may be quite different, or they may vanish.", "r²SCAN puts the filled 5f levels of neptunium too high and the empty ones too low, so the real gap may be much wider than r²SCAN's.", "With spin–orbit coupling a gap in r²SCAN is usually too narrow, so it needn't be nearer the real one than the gap without.", "r²SCAN can choose the wrong magnetic order, or give one to a crystal that really has none."], "caution": "Some of these results are doubtful; see the notes after them.", "values": {"is_altermagnet": true, "largest_spin_moment_within_a_sphere_μB": 2.33, "wave_type": "d", "mean_splitting_in_the_top_1_eV_of_filled_states_eV": 0.022, "mean_splitting_in_the_bottom_1_eV_of_empty_states_eV": 0.009, "largest_splitting_in_those_filled_states_eV": 0.155, "is_clearly_below_other_sorts_of_order": false, "best_other_order_less_best_altermagnet_meV_per_magnetic_atom": 0.6}, "structure": {"cell": {"a": 6.775, "b": 7.518, "c": 11.72, "beta": 124}, "sites": [["Li", "2a", 0, 0, 0], ["Ac", "4e", 0.2191, 0.0912, 0.7497], ["Np", "2d", 0.5, 0, 0.5], ["S", "4e", 0.1347, 0.1837, 0.4493], ["S", "4e", 0.2681, 0.6962, 0.4457], ["S", "4e", 0.3528, 0.0266, 0.2459]], "relaxed_in": "r²SCAN", "starting_structure": "a calculated one from the Alexandria database"}, "ground_state": {"method": "r²SCAN", "program": "dft", "energy_above_hull_meV_per_atom": 66, "magnetic_order": "antiferromagnetic"}, "notes_on_the_results": {"notes": ["In the calculated order, spins are parallel out to 6.77 Å, and opposed in all of the Np–Np pairs at 6.96 Å and in all at 7.07 Å. The real crystal's pattern can be another.", "It is an altermagnet, of d-wave type. No translation or inversion takes one spin's atoms to the other's, but a twofold screw rotation does. So the two spins' bands are split, with a sign that changes across two surfaces through Γ. Of the orders that were searched, the best that isn't an altermagnet lies within 1 meV per Np of it, which is too close to rank. That compares the best order of each sort on the structure and k-points of the search's rougher runs, and so leaves out what each gains by relaxing. An order that alternates from cell to cell is no altermagnet. For each of the 7 distinct ways to double the cell, the one that is most like this order was also run, with no atom moved from this order's own relaxed structure. The lowest of those, which alternates across the (100) planes, lies within 1 meV per Np of it, which is too close to rank. The energy that is given for the best other order counts the lowest of the doubled cells too.", "The splittings leave out spin–orbit coupling, and are between each band and the same band of the other spin at its k-point. A mean splitting is over a mesh of 251 k-points that is skewed to keep off the planes where symmetry allows no splitting. The largest splitting found in the top 1 eV of the filled states is 0.16 eV, between −1.09 and −0.94 eV from the valence top, at a point near k = (0.28, 0.37, −0.17). Bands are paired in order of energy, which understates a splitting where they cross. Here k is in the reciprocal axes of the conventional cell."]}, "run_times": {"this_property": ["r²SCAN single point with band energies (20 atoms, 90 k-points, bands at 125 k-points, spin-polarised): 5.2 min on 16 vCPUs (Intel Xeon).", "r²SCAN single point, 8 runs (spin-polarised): from 2.9 min to 8.9 min (both of those: 40 atoms, 24 k-points) on 16 vCPUs (Intel Xeon), summing to 36 min.", "Together these used 11 vCPU-hours."]}}